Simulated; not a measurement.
{"formula": "Ca2Mg2PuN4", "space_group": "C2/m", "property": "band gap", "method": {"name": "HSE06, without phonons or spin–orbit coupling", "program": "dft", "known_error": "We have no test on such magnets, and in our tests on four magnetic dioxides of actinides HSE06 missed the measured gap by 0.3 eV on average."}, "notes": ["Whether the gap is direct is judged in the zone of the magnetic cell, which is twice as large as the crystal's primitive cell and folds its bands.", "Spin–orbit coupling, which is left out, splits the 5f bands of plutonium, and may change this gap markedly.", "HSE06 with spin–orbit coupling isn't set up here for magnets.", "The remaining notes are on the crystal's structure and ground state.", "A partly filled 5f shell has several states in r²SCAN, and a calculation can end in one that is up to 0.1 eV per atom above the lowest, with another gap and another ranking of the magnetic orders.", "r²SCAN puts the filled 5f levels of plutonium too high and the empty ones too low, so the real gap may be much wider than r²SCAN's.", "The ground state's two gaps alone don't show whether spin–orbit coupling has inverted the bands.", "r²SCAN can choose the wrong magnetic order, or give one to a crystal that really has none."], "caution": "The crystal's structure or ground state is in some doubt; see the notes after the results.", "structure": {"cell": {"a": 11.598, "b": 3.483, "c": 8.46, "beta": 127.02}, "sites": [["Ca", "4i", 0.1811, 0, 0.79], ["Mg", "4i", 0.3587, 0, 0.6275], ["Pu", "2a", 0, 0, 0], ["N", "4i", 0.2238, 0, 0.3156], ["N", "4i", 0.4251, 0, 0.1131]], "relaxed_in": "r²SCAN", "starting_structure": "a calculated one from the Alexandria database"}, "values": {"band_gap_eV": 1.46, "gap_type": "indirect", "least_direct_gap_eV": 1.61, "band_gap_with_spin_orbit_eV": null}, "ground_state": {"method": "r²SCAN", "program": "dft", "energy_above_hull_meV_per_atom": 29, "band_gap_eV": 0.58, "band_gap_with_spin_orbit_eV": 0.32, "magnetic_order": "antiferromagnetic"}, "notes_on_the_results": {"notes": ["The remaining notes are on the crystal's structure and ground state.", "The ground state's moments on plutonium are the spins alone, without the orbital moments that spin–orbit coupling brings. The real moments on plutonium, and their order, may be quite different, or they may vanish."]}, "run_times": {"this_property": ["HSE06 single point with band energies, 2 runs (18 atoms, 36 k-points, bands at 6 k-points, spin-polarised): 12 to 13 min each on 16 vCPUs (Intel Xeon).", "PBEsol+U single point, 2 runs (18 atoms, 12 k-points, spin-polarised): 11 to 18 s each on 4 vCPUs (Intel Xeon).", "PBEsol+U search for the lowest filling of the orbitals (18 atoms, 12 k-points, spin-polarised, light settings): 53 s on 4 vCPUs (Intel Xeon).", "Together these used 6.9 vCPU-hours."]}}